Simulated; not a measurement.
{"formula": "CrV2O6", "space_group": "Pc", "property": "Bader charges", "method": {"name": "r²SCAN+U (U = 1 eV on Cr and 1 eV on V), with Bader's analysis of the density", "program": "our DFT code", "known_error": "In our tests on over 100 crystals, our DFT code's and VASP's mean charges of an element differed by 0.01 e in the median, and by about 0.3 e at most, in perchlorates, where our DFT code's match a calculation with all the electrons."}, "notes": ["Sites are numbered by element in the order of the structure's list, and are given only where an element's atoms differ by 0.05 e or more.", "A Bader charge is not an oxidation state: in a salt it's usually smaller, and in an alloy it also counts how the atoms share the space.", "Our own script averages the atoms' charges, and gives any maximum of the density on a bond between two like atoms of a non-metal or metalloid to those atoms.", "The remaining notes are on the crystal's structure and ground state.", "In our tests on oxides, the gap in r²SCAN with a U missed measured ones by 0.5 eV on average, and was about as often too wide as too narrow.", "r²SCAN+U can choose the wrong magnetic order, or give one to a crystal that really has none.", "With a U, an order of the d orbitals can distort a crystal far more than it really does."], "values": {"mean_charges_e": {"Cr": 1.94, "V": 2.29, "O": -1.09}, "charges_of_unlike_sites_e": {"V1": 2.21, "V2": 2.38, "O1": -1.09, "O2": -1.05, "O3": -1.11, "O4": -1.07, "O5": -1.11, "O6": -1.09}, "mean_basin_volumes_Å3": {"Cr": 7.4, "V": 6.7, "O": 11.4}}, "structure": {"cell": {"a": 4.529, "b": 4.522, "c": 9.808, "beta": 117.08}, "sites": [["Cr", "2a", 0, 0.2366, 0], ["V", "2a", 0.3284, 0.2049, 0.3316], ["V", "2a", 0.6534, 0.3012, 0.6601], ["O", "2a", 0.03, 0.047, 0.8288], ["O", "2a", 0.3158, 0.4525, 0.505], ["O", "2a", 0.3685, 0.0441, 0.1683], ["O", "2a", 0.6349, 0.4422, 0.8236], ["O", "2a", 0.6979, 0.0595, 0.5027], ["O", "2a", 0.9689, 0.449, 0.1673]], "relaxed_in": "r²SCAN+U (U = 1 eV on Cr and 1 eV on V)", "starting_structure": "a guess, made by putting other elements into another crystal's structure, and relaxing or resizing it with learned potentials"}, "ground_state": {"method": "r²SCAN+U", "program": "our DFT code", "energy_above_hull_meV_per_atom": 30, "magnetic_order": "ferromagnetic"}, "notes_on_the_results": {"notes": ["The remaining notes are on the crystal's structure and ground state.", "The crystal's relaxation began in space group P2_1/c with 18 atoms in the primitive cell, and didn't keep that symmetry."]}, "run_times": {"this_property": ["Our DFT code, r²SCAN+U single point with Bader charges (18 atoms, 192 k-points, spin-polarised): 37 s on 16 vCPUs (AMD EPYC)."]}}